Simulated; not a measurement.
{"formula": "La3CBi", "space_group": "Pm-3m", "property": "electric field gradients and quadrupole couplings", "method": {"name": "r²SCAN+rVV10", "program": "dft", "known_error": "In our tests on 74 crystals, 83 quadrupole couplings of various elements lay typically 10% from the measured ones, and within 25% four times in five, though small ones can be far off."}, "notes": ["The gradients are for atoms at rest. Vzz is the tensor's principal value of largest size. A coupling is the size of eQVzz/h, for the isotope's tabulated quadrupole moment Q (Stone, IAEA, INDC(NDS)-0833, 2021).", "Spin–orbit coupling is left out, which can move the gradients at and beside Bi. In our tests it moved some heavy elements' by next to nothing, and Bi's in Bi₂Se₃ by over half."], "caution": "The crystal's structure or ground state is in some doubt; see the notes after the results.", "values": {"sites": {"La": {"Vzz_1e21_V_per_m2": -39.7, "asymmetry": 0.0, "Vzz_axis": "along ⟨100⟩ (towards a neighbouring C)", "isotope": "139La", "quadrupole_coupling_size_MHz": 198, "highest_NQR_line_MHz": 42.3}, "C": {"Vzz_1e21_V_per_m2": 0.0}, "Bi": {"Vzz_1e21_V_per_m2": 0.0}}}, "structure": {"cell": {"a": 5.2}, "sites": [["La", "3c", 0, 0.5, 0.5], ["C", "1b", 0.5, 0.5, 0.5], ["Bi", "1a", 0, 0, 0]], "relaxed_in": "r²SCAN+rVV10", "starting_structure": "a calculated one from the Alexandria database"}, "ground_state": {"method": "r²SCAN+rVV10", "program": "dft", "energy_above_hull_meV_per_atom": 18, "magnetic_order": "none"}, "notes_on_the_results": {"notes": ["Among the atoms of La, Vzz lies along 3 different directions.", "The remaining notes are on the crystal's structure and ground state.", "The crystal lies 18 meV per atom above another structure of this formula, one built by analogy with a form of La₃HgC, in space group Pnma."]}, "run_times": {"this_property": ["r²SCAN+rVV10 single point with electric field gradients, 2 runs (5 atoms): 13 s (1,372 k-points) and 17 s (2,916 k-points) on 4 vCPUs (Intel Xeon)."]}}